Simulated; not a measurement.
{"material": "amorphous Sn₆₈In₃₂ oxide", "nominal_atomic_percent": {"In": 11.27, "O": 64.79, "Sn": 23.94}, "how_its_cells_were_made": "The learned potential PET-MAD-S 1.6 cooled 6 melts of about 100 atoms (starting temperature 3500 to 3800 K) at 77 to 83 K/ps, with its pressure corrected to DFT's, to 45% of their starting temperature, and then to 300 K in a few ps. VASP, in r²SCAN+rVV10 without spin, then relaxed each glass's atoms and volume at 0 K. Springs kept the hot anions from pairing. So fast a quench leaves more disorder than a real glass has, and the composition may really crystallise or unmix.", "cell": "Number 2 of 6. One cell's values scatter about the glass's.", "atoms_in_the_cell": {"In": 10, "O": 63, "Sn": 24}, "structure": {"method": "A learned potential's quench, last relaxed in r²SCAN+rVV10 by our DFT code.", "cubic_cell_side_angstrom": 10.839, "positions_angstrom": {"In": [[5.67, 6.1, 10.1], [0.99, 8.86, 7.34], [2.98, 9.77, 3.24], [10.54, 6.35, 10.33], [2.21, 5.84, 8.47], [1.78, 8.97, 10.66], [2.08, 2.73, 3.1], [9.34, 0.28, 7.08], [3.5, 7.44, 5.81], [8.28, 3.04, 10.33]], "O": [[6.06, 7.67, 8.63], [6.68, 9.66, 2.1], [1.73, 7.49, 1.48], [1.02, 7.59, 9.23], [5.91, 1.13, 5.43], [2.17, 4.7, 2.16], [0.94, 9.7, 3.2], [2.59, 9.42, 5.78], [1.49, 3.91, 4.79], [1.4, 0.24, 10.53], [9.46, 4.03, 8.71], [3.75, 8.24, 10.54], [2.33, 6.78, 4.16], [2.62, 9.91, 8.51], [7.47, 9.51, 5.16], [4.74, 10.05, 4.28], [10.64, 9.25, 0.61], [6.55, 1.75, 8.09], [10.68, 10.2, 8.44], [8.5, 7.45, 6.63], [5.6, 7.53, 5.68], [5.47, 10.08, 10.1], [8.81, 6.63, 9.3], [8.88, 1.22, 9.19], [9.56, 6.94, 1.22], [10.48, 6.99, 4.08], [5.0, 3.33, 6.99], [1.3, 4.99, 10.19], [0.62, 2.19, 8.86], [4.85, 3.44, 0.99], [6.77, 3.72, 4.49], [2.4, 0.81, 4.24], [2.6, 2.28, 1.1], [5.11, 9.87, 7.18], [4.16, 5.41, 5.71], [3.97, 2.99, 4.09], [3.88, 1.69, 9.66], [6.7, 4.35, 9.61], [10.13, 4.9, 6.29], [8.33, 10.03, 10.72], [9.69, 1.8, 0.68], [8.36, 0.83, 3.75], [1.83, 4.13, 7.28], [8.8, 2.27, 6.47], [7.77, 9.99, 7.88], [6.52, 7.51, 0.61], [7.11, 4.87, 6.72], [3.53, 7.3, 7.9], [9.13, 8.95, 2.89], [7.66, 6.57, 4.03], [4.04, 5.91, 0.62], [1.28, 6.89, 6.65], [3.78, 10.48, 1.37], [4.18, 8.12, 2.63], [3.91, 4.51, 9.34], [3.05, 1.55, 6.93], [5.69, 1.43, 2.54], [0.31, 1.33, 6.3], [6.38, 1.73, 10.61], [10.28, 9.66, 5.64], [0.04, 1.89, 3.32], [7.77, 3.45, 1.78], [5.16, 5.42, 3.14]], "Sn": [[0.45, 0.3, 4.58], [8.68, 5.63, 7.63], [4.53, 1.41, 0.8], [5.68, 3.46, 2.84], [8.79, 8.04, 4.68], [6.76, 8.59, 6.9], [0.79, 5.74, 5.12], [6.55, 10.82, 3.81], [2.92, 4.2, 0.34], [9.06, 2.14, 2.51], [4.38, 8.88, 8.77], [6.15, 5.71, 4.98], [8.19, 8.5, 1.14], [3.3, 3.61, 5.93], [5.11, 8.94, 1.05], [5.27, 3.03, 8.98], [7.08, 0.23, 9.42], [2.16, 1.02, 8.78], [3.35, 6.32, 2.47], [10.21, 0.14, 10.34], [6.86, 2.72, 6.28], [0.08, 8.08, 2.36], [10.7, 3.14, 7.26], [4.02, 0.18, 5.87]]}}, "density": {"method": "The volume that VASP's r²SCAN+rVV10 gave after the learned potential's quench.", "known_error": "It was 4% from the measured density (root mean square) in 45 oxide glasses and dense films.", "g_per_cm3": 6.53}, "thermal_conductivity": {"method": "Calculated by the harmonic theory of Allen and Feldman, in r²SCAN+rVV10 without spin, by our plane-wave PAW DFT code. That relaxed the cell's atoms again at its volume, to 0.003 eV/Å, and found its force constants by perturbation theory, at 500 eV and Γ. They were interpolated to 4×4×4 wavevectors, with the long-ranged forces of the Born charges. A mode's diffusivity sums its couplings to the others by the heat flux, and we gave that sum's delta function a Gaussian's standard deviation of 1.1 meV, which is four spacings of the lower half of the modes. The modes have Bose–Einstein statistics, and the structure is frozen at every temperature. Anharmonicity, the long free paths of sound waves, any electrons' heat and a film's interfaces are left out.", "known_error": "It usually reads low, and it failed its check on films. For about 55 bulk oxide glasses at room temperature, it gave a median 0.8 of the measured value, and 0.65 to 1.1 for eight in ten. About a quarter of those were measured as diffusivities, which we multiplied by our own heat capacities. For 19 oxide and nitride films the median was 0.8 too, but that range was 0.5 to 1.6, and it predicted the changes between one laboratory's films no better than assuming none. In–Zn and In–Ga–Zn oxides read 0.45 to 0.75, and no oxide of Hf or Zr could be checked. Other temperatures are nearly unchecked, and the cold values can be much lower still, as Si₃N₄'s was at 100 K.", "at_300_k_w_per_m_k": 0.789, "along_x_y_and_z_at_300_k_w_per_m_k": [0.801, 0.77, 0.797], "by_temperature_w_per_m_k": {"100 K": 0.422, "150 K": 0.565, "200 K": 0.666, "250 K": 0.738, "300 K": 0.789, "400 K": 0.852, "500 K": 0.887, "600 K": 0.908}}, "dielectric_response": {"method": "Perturbation theory in r²SCAN+rVV10 by our DFT code, on a shifted 2×2×2 mesh, with the ions' part from the harmonic modes at Γ. One soft mode can dominate that part in a cell.", "known_error": "These weren't themselves checked against measurements. In 356 oxide cells both constants were a median 2% above those of a method in VASP, whose static constant erred by about 25% against measured oxides. That one was 1.6 to 1.8 times too high for five of nine films with much La or Zr, and only 0.4 to 0.6 of the four highest measured constants, those of Nb₂O₅, SrTa₂O₆, LaLuO₃ and a bismuth borate.", "electronic_dielectric_constant": 4.3, "static_dielectric_constant": 15.3, "mean_born_charges_e": {"In": 3.33, "O": -2.08, "Sn": 4.07}}, "run_times": ["r²SCAN+rVV10 relaxation, perturbation theory with a field and Allen–Feldman sums in our DFT code (97 atoms): 684 s on 16 vCPUs (AMD EPYC)."]}